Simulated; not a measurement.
{"formula": "C6H8N2OS", "space_group": "P2_1/c", "property": "Bader charges", "method": {"name": "r²SCAN+rVV10, with Bader's analysis of the density", "program": "our DFT code", "known_error": "In our tests on over 100 crystals, our DFT code's and VASP's mean charges of an element differed by 0.01 e in the median, and by about 0.3 e at most, in perchlorates, where our DFT code's match a calculation with all the electrons."}, "notes": ["Sites are numbered by element in the order of the structure's list, and are given only where an element's atoms differ by 0.05 e or more.", "A Bader charge is not an oxidation state: in a salt it's usually smaller, and in an alloy it also counts how the atoms share the space.", "Our own script averages the atoms' charges, and gives any maximum of the density on a bond between two like atoms of a non-metal or metalloid to those atoms.", "The remaining notes are on the crystal's structure and ground state.", "In a crystal of molecules, the gap in r²SCAN+rVV10 was typically 35 to 45% narrower than by G₀W₀ in our tests."], "structure": {"cell": {"a": 9.217, "b": 6.3, "c": 13.041, "beta": 109.26}, "sites": [["C", "4e", 0.0704, 0.0186, 0.1906], ["C", "4e", 0.1849, 0.1565, 0.225], ["C", "4e", 0.2048, 0.0234, 0.4776], ["C", "4e", 0.2282, 0.6752, 0.0455], ["C", "4e", 0.3044, 0.1604, 0.335], ["C", "4e", 0.3627, 0.699, 0.9243], ["H", "4e", -0.0111, 0.027, 0.109], ["H", "4e", 0.0534, 0.6094, 0.7412], ["H", "4e", 0.118, 0.7502, 0.0368], ["H", "4e", 0.1974, 0.2807, 0.1708], ["H", "4e", 0.2849, 0.6385, 0.1317], ["H", "4e", 0.3006, 0.1877, 0.8747], ["H", "4e", 0.3782, 0.5611, 0.5361], ["H", "4e", 0.4189, 0.1456, 0.3278], ["O", "4e", 0.1297, 0.1795, 0.4807], ["N", "4e", 0.2886, 0.5045, 0.9079], ["N", "4e", 0.325, 0.6986, 0.5016], ["S", "4e", 0.4788, 0.7166, 0.3579]], "relaxed_in": "r²SCAN+rVV10", "starting_structure": "a measured one from the Crystallography Open Database"}, "values": {"mean_charges_e": {"C": 0.45, "H": 0.13, "O": -1.23, "N": -1.29, "S": 0.01}, "charges_of_unlike_sites_e": {"C1": -0.07, "C2": -0.09, "C3": 1.51, "C4": 0.32, "C5": 0.36, "C6": 0.7, "H1": 0.06, "H2": 0.06, "H3": 0.13, "H4": 0.07, "H5": 0.1, "H6": 0.08, "H7": 0.49, "H8": 0.08}, "mean_basin_volumes_Å3": {"C": 9.2, "H": 5.8, "O": 18.1, "N": 12.3, "S": 31.4}}, "ground_state": {"method": "r²SCAN+rVV10", "program": "our DFT code", "energy_above_hull_meV_per_atom": 204, "magnetic_order": "none"}, "run_times": {"this_property": ["Our DFT code, r²SCAN+rVV10 single point with Bader charges (72 atoms, 60 k-points): 29 s on 16 vCPUs (AMD EPYC)."]}}